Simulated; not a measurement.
{"formula": "Sr2ScGaO5", "space_group": "Ima2", "property": "point defect", "of": {"defect": "Li on Sr's site"}, "method": {"name": "HSE06 supercell at one k-point, with the atoms held where r²SCAN left them after a search in PBEsol, and corrected for its size", "program": "VASP 6.6.1, with our DFT code for the band gap and the permittivities, and pydefect 0.10.1 for the correction", "known_error": "Only two deep acceptors' levels were checked, which were 0.06 and 0.13 eV deeper than measured; it binds localised holes less deeply than our study in r²SCAN, by up to 2 eV in the widest gaps."}, "notes": ["Charges from +1 to −1 were calculated, in a supercell of 90 atoms whose images lie 11.8 Å apart. There, at one mean-value k-point, away from Γ, VASP relaxed eleven defect structures with PBEsol, and then, with r²SCAN, the best at each charge that the defect held. A relaxation stops, often at its first step in the second functional, once it is predicted to gain under 4 meV more in the first or 8 meV in the second, and that gain is counted. One that runs out of steps may have up to 50 meV left. The size correction (after Kumagai and Oba) uses a static permittivity of 12 to 21 by axis.", "Only the nearest neighbours are listed, so longer bonds may be left out.", "The remaining notes are on the crystal's structure and ground state.", "The gap in r²SCAN is typically 20 to 30% too narrow, by our tests."], "caution": "Some of these results are doubtful; see the notes after them.", "values": {"host_band_gap_eV": 4.5, "stable_charges": [0, -1], "further_charges_may_be_stable": true, "transition_levels": [{"charges": "0/-1", "above_valence_band_eV": null, "below_conduction_band_eV": null}]}, "structure": {"cell": {"a": 15.112, "b": 5.925, "c": 5.697}, "sites": [["Sr", "8c", 0.1116, 0.0205, 0], ["Sc", "4a", 0, 0, 0.4937], ["Ga", "4b", 0.25, 0.5722, 0.0238], ["O", "4b", 0.25, 0.6592, 0.3447], ["O", "8c", 0.012, 0.7465, 0.2459], ["O", "8c", 0.1441, 0.0663, 0.4721]], "relaxed_in": "r²SCAN", "starting_structure": "a calculated one from the Materials Project"}, "ground_state": {"method": "r²SCAN", "program": "our DFT code", "energy_above_hull_meV_per_atom": 0, "magnetic_order": "none"}, "notes_on_the_results": {"notes": ["VASP then ran HSE06 on two of the defect's structures and on the perfect cell, with the atoms held. Those are the states that were stable in r²SCAN or might become so, and the hybrid hasn't tested any other charge. The valence-band top is the perfect cell's highest level, moved by r²SCAN's step from its k-point to the true top, and the gap of 4.5 eV is HSE06's by our DFT code.", "As the Fermi level rises through the gap, the defect's charge goes from 0 to −1. (0/−1) isn't settled: at a charge of 0, the study in r²SCAN, with self-interaction taken out, traps its hole, and the hybrid binds it less than that study does, and by under 0.6 eV if at all, on a structure from that study. It isn't known whether the defect can turn positive.", "Counting from the valence-band top, the study from r²SCAN's energies, in the same gap, has (0/−1) at 0.85 eV. That study's energy at a charge of 0 isn't plain r²SCAN's, whose self-interaction tends to spread a carrier. The trapped hole's energy is taken from its orbital, as calculated in the same structure without that carrier.", "At a charge of −1, it has 4 O at 2.00 to 2.48 Å, where Sr had 7 O at 2.50 to 2.75 Å (of which 4 O are now 2.88 to 3.78 Å away), and lies 0.9 Å off the site.", "With self-interaction taken out, the study in r²SCAN traps a hole 0.85 eV from the valence-band top, at a charge of 0. Methods can differ by half an eV or more on such a carrier, even on one structure.", "These further numbers aren't settled. A state at a charge of 0 isn't counted, since a carrier is bound less than in r²SCAN with its self-interaction taken out. If it is counted, then by HSE06's own states, at 0 and −1, (0/−1) lies 0.46 eV above the valence-band top.", "No starting structure put a second hole into the first one's distortion, so a state with two may lie lower than any here, which would deepen its level or add one.", "HSE06 often makes so wide a gap too narrow, by a few tenths of an eV or, in the widest, by over 2 eV, so levels may lie further from one edge or both than is given, and one just inside the true gap may be missed."]}, "run_times": {"this_property": ["Our DFT code, r²SCAN single point (18 atoms, 32 k-points): 11 s on 4 vCPUs (AMD EPYC).", "Our DFT code, HSE06 single point (18 atoms, 32 k-points): 54 s on 16 vCPUs (AMD EPYC).", "Our DFT code, r²SCAN single point with band energies (18 atoms, 75 k-points, bands at 4 k-points): 16 s on 4 vCPUs (AMD EPYC).", "Our DFT code, r²SCAN DFPT Γ-point phonons, permittivity and Born charges with their ground state (18 atoms, 32 k-points, further k-points of its own for the field's response): 6.7 min on 4 vCPUs (AMD EPYC 7R43).", "pydefect, finite-size charge corrections, 26 runs: 2 to 3 s each on 4 vCPUs, summing to 64 s.", "Its runs, timed or not, include those on the perfect crystal, and the semilocal search for the defect's structures."]}}